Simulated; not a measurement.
{"formula": "C14H16FeN2O6", "space_group": "P2_1/c", "property": "electric field gradients and quadrupole couplings", "method": {"name": "r²SCAN+rVV10", "program": "dft", "known_error": "In our tests on 74 crystals, none a known magnet or with a U, 83 quadrupole couplings lay typically 10% from the measured ones, but small ones can be far off, and in four salts with nearly degenerate d orbitals Fe's Mössbauer splittings were mostly 1.6 to 3 times too large."}, "notes": ["The gradients are for atoms at rest. Vzz is the tensor's principal value of largest size. A coupling is the size of eQVzz/h, for the isotope's tabulated quadrupole moment Q (Stone, IAEA, INDC(NDS)-0833, 2021). A site's number counts its element's sites in the structure's order.", "The gradients are those of the magnetic state, whose order, uneven filling of the orbitals or slight distortion can give a site a gradient or an asymmetry that the structure's symmetry forbids. Where it makes a site's atoms differ, the largest is given. An NQR line leaves out the hyperfine field of that order, which would split it.", "Our tests had no ²H, and no ¹⁴N in a molecule. Where water or a CH₃, NH₃ or NH₄ group turns, a measured coupling is an average, and can be far smaller.", "The remaining notes are on the crystal's structure and ground state.", "Without a U, the gap in r²SCAN+rVV10 of a compound with moments on an open d shell can be several times too narrow.", "r²SCAN+rVV10 can choose the wrong magnetic order, or give one to a crystal that really has none."], "caution": "Some of these results are doubtful; see the notes after them.", "values": {"sites": {"N": {"Vzz_1e21_V_per_m2": -7.27, "asymmetry": 0.21, "Vzz_axis": "at 58° to its shortest bond (to C)", "isotope": "14N", "quadrupole_coupling_size_MHz": 3.59, "highest_NQR_line_MHz": 2.88}, "H1": {"Vzz_1e21_V_per_m2": 3.31, "asymmetry": 0.09, "isotope": "2H", "quadrupole_coupling_size_MHz": 0.229, "highest_NQR_line_MHz": 0.177}, "H2": {"Vzz_1e21_V_per_m2": 3.07, "asymmetry": 0.11, "isotope": "2H", "quadrupole_coupling_size_MHz": 0.212, "highest_NQR_line_MHz": 0.165}, "H3": {"Vzz_1e21_V_per_m2": 2.85, "asymmetry": 0.08, "isotope": "2H", "quadrupole_coupling_size_MHz": 0.197, "highest_NQR_line_MHz": 0.152}, "H4": {"Vzz_1e21_V_per_m2": 2.66, "asymmetry": 0.02, "isotope": "2H", "quadrupole_coupling_size_MHz": 0.184, "highest_NQR_line_MHz": 0.139}, "H5": {"Vzz_1e21_V_per_m2": 2.8, "asymmetry": 0.05, "isotope": "2H", "quadrupole_coupling_size_MHz": 0.193, "highest_NQR_line_MHz": 0.147}, "H6": {"Vzz_1e21_V_per_m2": 2.74, "asymmetry": 0.05, "isotope": "2H", "quadrupole_coupling_size_MHz": 0.189, "highest_NQR_line_MHz": 0.144}, "H7": {"Vzz_1e21_V_per_m2": 2.8, "asymmetry": 0.09, "isotope": "2H", "quadrupole_coupling_size_MHz": 0.193, "highest_NQR_line_MHz": 0.149}, "H8": {"Vzz_1e21_V_per_m2": 2.87, "asymmetry": 0.05, "isotope": "2H", "quadrupole_coupling_size_MHz": 0.199, "highest_NQR_line_MHz": 0.152}, "Fe": {"Vzz_1e21_V_per_m2": 18.5, "asymmetry": 0.26}, "C1": {"Vzz_1e21_V_per_m2": 3.75, "asymmetry": 0.34}, "C2": {"Vzz_1e21_V_per_m2": -0.87, "asymmetry": 0.64}, "C3": {"Vzz_1e21_V_per_m2": 2.8, "asymmetry": 0.85}, "C4": {"Vzz_1e21_V_per_m2": 3.68, "asymmetry": 0.12}, "C5": {"Vzz_1e21_V_per_m2": 2.57, "asymmetry": 0.85}, "C6": {"Vzz_1e21_V_per_m2": 2.76, "asymmetry": 0.44}, "C7": {"Vzz_1e21_V_per_m2": 2.95, "asymmetry": 0.14}, "O1": {"Vzz_1e21_V_per_m2": -12.5, "asymmetry": 0.83, "isotope": "17O", "quadrupole_coupling_size_MHz": 7.71, "highest_NQR_line_MHz": 2.1}, "O2": {"Vzz_1e21_V_per_m2": -12.2, "asymmetry": 0.65, "isotope": "17O", "quadrupole_coupling_size_MHz": 7.53, "highest_NQR_line_MHz": 2.11}, "O3": {"Vzz_1e21_V_per_m2": -12.0, "asymmetry": 0.69, "isotope": "17O", "quadrupole_coupling_size_MHz": 7.44, "highest_NQR_line_MHz": 2.07}}}, "structure": {"cell": {"a": 9.113, "b": 8.41, "c": 11.056, "beta": 124.83}, "sites": [["N", "4e", 0.2579, 0.0696, 0.0554], ["H", "4e", 0.0183, 0.1542, 0.2004], ["H", "4e", 0.0899, 0.5151, 0.7872], ["H", "4e", 0.1504, 0.1779, 0.8548], ["H", "4e", 0.1754, 0.0441, 0.64], ["H", "4e", 0.2792, 0.7044, 0.3438], ["H", "4e", 0.3014, 0.0426, 0.5648], ["H", "4e", 0.3898, 0.5335, 0.7611], ["H", "4e", 0.4413, 0.2283, 0.4113], ["Fe", "2a", 0, 0, 0], ["C", "4e", 0.1456, 0.6676, 0.0241], ["C", "4e", 0.2615, 0.5298, 0.1231], ["C", "4e", 0.2735, 0.153, 0.9602], ["C", "4e", 0.4085, 0.6668, 0.3714], ["C", "4e", 0.408, 0.0346, 0.1873], ["C", "4e", 0.4223, 0.5797, 0.2707], ["C", "4e", 0.437, 0.2045, -0.0071], ["O", "4e", 0.0895, 0.0583, 0.2172], ["O", "4e", 0.0962, 0.6672, 0.8914], ["O", "4e", 0.1028, 0.7277, 0.5797]], "relaxed_in": "r²SCAN+rVV10", "starting_structure": "a measured one from the Crystallography Open Database"}, "ground_state": {"method": "r²SCAN+rVV10", "program": "dft", "energy_above_hull_meV_per_atom": 154, "magnetic_order": "ferromagnetic", "kind_of_order_is_decided_in_this_method": false}, "notes_on_the_results": {"notes": ["Where the asymmetry is near 1, Vzz's sign and axis say little.", "The remaining notes are on the crystal's structure and ground state.", "The magnetic order is undecided, since the lowest states are too close to rank with confidence.", "The gap depends on the order: in r²SCAN+rVV10 and on the same k-points, another state, with opposed spins and no net moment, has a gap that is 0.09 eV wider."]}, "run_times": {"this_property": ["r²SCAN+rVV10 single point with electric field gradients, 2 runs (78 atoms, 64 k-points, spin-polarised): 2.5 to 5.1 min each on 16 vCPUs (AMD EPYC).", "r²SCAN+rVV10 single point (78 atoms, 64 k-points, spin-polarised): 7.8 min on 16 vCPUs (AMD EPYC).", "Together these used 4.1 vCPU-hours."]}}